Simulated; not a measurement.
{"formula": "CrMn3As4", "space_group": "P2/m", "property": "relaxed structure and formation energy", "method": {"name": "r²SCAN", "program": "dft", "known_error": "On magnetic metals in our tests, it missed measured formation enthalpies by 0.08 eV per atom and volumes by 2% on average. Its competing phases and elements may have used any of our builds. Put on one zero, their energies agreed within 0.13 meV per atom in nine of ten, but about one magnetic run in fifty ended in another state."}, "notes": ["A learned potential took the relaxation's first steps, and DFT finished it. No distortion of lower symmetry was looked for, except any that an order of spins or orbitals brings, so the crystal may be unstable against one.", "The hull is built from a list of measured and predicted phases of these elements, in the same method. Most of those were relaxed by a learned potential and then loosely by DFT, which in a few left the potential's cell as it was.", "In our tests the cohesive energies of 22 transition metals missed by 0.4 eV per atom on average, and a compound carries its elements' errors in proportion.", "The states at the Fermi level are averaged over about 0.1 eV.", "A label such as Mn1 counts that element's sites, in the structure's order.", "Our list of phases has no other structure of this formula, so none was compared.", "r²SCAN puts the magnetic metals Cr, Fe and Co too low in energy beside many of their compounds, so one that has been made can seem unstable, most of all where that element is among its competing phases. In our tests, the formation energies of CoSb, Co₂P, Zr₂Co, HfCo₂, FeGe, FeSi and Cr₃Si lay about 0.1 to 0.2 eV per atom above measured ones, but those of Pt's alloys with Cr or Fe (CrPt₃, FePt, FePt₃ and Fe₃Pt) lay about as far below.", "r²SCAN can give a metal moments that are too large, or that the real one lacks, and can choose the wrong order.", "r²SCAN's large moments on Mn made several metals' volumes over 5% too large in our tests."], "values": {"formation_energy_eV_per_atom": -0.436, "energy_above_hull_meV_per_atom": 6, "cohesive_energy_eV_per_atom": 3.52, "band_gap_eV": 0.0, "states_at_fermi_level_per_eV_per_atom": 0.42, "unenhanced_sommerfeld_coefficient_mJ_per_K2_per_mol_of_atoms": 0.99, "density_g_per_cm3": 6.16, "volume_Å3_per_atom": 17.39, "magnetic_order": "ferromagnetic", "kind_of_order_is_decided_in_this_method": true, "net_moment_μB_per_formula_unit": 14.27, "dimensions_of_bonding": 3, "is_polar": false, "nearest_neighbours_Å": {"Cr–As": 2.57, "Mn–As": 2.58}, "neighbours": {"Cr": "6 As (2 at 2.57 and 4 at 2.58 Å) and 2 Mn at 2.90 Å [CrAs₆ octahedron]", "Mn1": "6 As at 2.60 Å and 2 Cr at 2.90 Å [MnAs₆ octahedron]", "Mn2": "6 As (4 at 2.58 and 2 at 2.59 Å) and 2 Mn at 2.90 Å [MnAs₆ octahedron]", "Mn3": "6 As (2 at 2.60 and 4 at 2.61 Å) and 2 Mn at 2.90 Å [MnAs₆ octahedron]", "As1": "1 Cr at 2.57 Å and 5 Mn (2 at 2.58, 1 at 2.60 and 2 at 2.61 Å)", "As2": "2 Cr at 2.58 Å and 4 Mn (1 at 2.59 and 3 at 2.60 Å)"}, "shortest_distances_of_other_pairs_Å": {"Cr–Cr": 3.73}, "lowest_mixture_of_other_formulas": [{"formula": "MnAs", "space_group": "P6_3/mmc", "share_of_atoms": 0.5, "formation_energy_eV_per_atom": -0.446, "structure_is_from": "the Materials Project"}, {"formula": "CrMnAs2", "space_group": "Pnnm", "share_of_atoms": 0.5, "formation_energy_eV_per_atom": -0.437, "structure_is_from": "OQMD"}], "energy_above_that_mixture_meV_per_atom": 6}, "structure": {"cell": {"a": 5.807, "b": 3.726, "c": 6.43, "beta": 90.12}, "sites": [["Cr", "1a", 0, 0, 0], ["Mn", "1d", 0.5, 0, 0], ["Mn", "1f", 0, 0.5, 0.5], ["Mn", "1h", 0.5, 0.5, 0.5], ["As", "2m", 0.2449, 0, 0.667], ["As", "2n", 0.2483, 0.5, 0.1655]], "relaxed_in": "r²SCAN", "before_relaxation": {"source": "a calculated one from the Open Quantum Materials Database", "space_group": "Pm", "cell": {"a": 5.544, "b": 3.435, "c": 6.052, "beta": 90.11}, "sites": [["Cr", "1a", 0, 0, 0], ["Mn", "1a", 0.4991, 0, 0.1141], ["Mn", "1b", 0.493, 0.5, 0.4983], ["Mn", "1b", 0.9933, 0.5, 0.6124], ["As", "1a", 0.1943, 0, 0.3881], ["As", "1a", 0.6952, 0, 0.723], ["As", "1b", 0.2999, 0.5, 0.8858], ["As", "1b", 0.7964, 0.5, 0.2245]]}}, "notes_on_the_results": {"notes": ["The crystal's relaxation began in space group Pm with 8 atoms in the primitive cell, and ended within 0.03 Å of the higher symmetry of space group P2/m.", "Through its 6 As, Cr shares faces with 2 Mn, edges with 2 Cr and 4 Mn, and corners with 12 Mn. Through its 6 As, Mn1 shares faces with 2 Cr, edges with 6 Mn, and corners with 4 Cr and 8 Mn (Mn–As–Mn 131°). Through its 6 As, Mn2 shares faces with 2 Mn, edges with 4 Cr and 2 Mn, and corners with 12 Mn (Mn–As–Mn 131°). Through its 6 As, Mn3 shares faces with 2 Mn, edges with 6 Mn, and corners with 8 Cr and 4 Mn (Mn–As–Mn 131°).", "The formation energy is relative to antiferromagnetic bcc Cr, antiferromagnetic δ-Mn (lower in r²SCAN than its usual form) and black As (not its usual form).", "The relaxed crystal is itself among the listed phases, one from OQMD."]}, "run_times": {"relaxation_and_ground_state": ["The learned potential PET-OMat, first guess at the structure, which DFT may not use (8 atoms): 9 s on 4 vCPUs (AMD EPYC).", "r²SCAN single point, 18 runs (8 atoms, spin-polarised): from 17 s (90 k-points) to 49 s (280 k-points, light settings) on 4 vCPUs, summing to 9.1 min.", "r²SCAN single point, 24 runs (spin-polarised): from 9 s (16 atoms, 120 k-points, light settings) to 32 s (16 atoms, 336 k-points) on 16 vCPUs, summing to 6.2 min.", "r²SCAN relaxation, 8 runs (spin-polarised): from 28 s (8 atoms, 280 k-points, 6 steps) to 1.7 min (16 atoms, 150 k-points, 6 steps) on 16 vCPUs (AMD EPYC), summing to 6.4 min.", "r²SCAN single point with band energies (8 atoms, 616 k-points, bands at 435 k-points, spin-polarised): 37 s on 16 vCPUs (AMD EPYC).", "Together these used 4.1 vCPU-hours."]}}